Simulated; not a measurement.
{"formula": "Cu2PtBr5", "space_group": "P1", "property": "refractive index and optical absorption", "method": {"name": "r²SCAN+rVV10 by independent particles, moved to HSE06's gap, without excitons, local fields, phonons or spin–orbit coupling", "program": "dft", "known_error": "We have no test on magnets, and in our tests on 54 other crystals with direct gaps over 1.2 eV, it missed the refractive index measured below the gap by 3% on average."}, "notes": ["Spin–orbit coupling, which is left out, may change the gap and this spectrum.", "The onsets share the error of HSE06's gap. We have no test on such magnets, and in our tests on 44 magnetic insulators of 3d metals HSE06 missed the measured gap by 0.7 eV on average.", "The remaining notes are on the crystal's structure and ground state.", "r²SCAN binds monovalent Cu in halides too weakly against divalent Cu and the metal, by 0.3 to 0.5 eV for each Cu atom in our tests against measurement. So it makes the real CuCl, CuBr and CuI unstable, and halides with less Cu too stable.", "r²SCAN+rVV10 can choose the wrong magnetic order, or give one to a crystal that really has none."], "caution": "Some of these results are doubtful; see the notes after them.", "structure": {"cell": {"a": 6.065, "b": 6.561, "c": 6.507, "alpha": 76.51, "beta": 62.06, "gamma": 60.46}, "sites": [["Cu", "1a", 0, 0, 0], ["Cu", "1a", 0.0038, 0.6663, 0.3166], ["Pt", "1a", 0.5059, 0.6813, 0.9942], ["Br", "1a", -0.0271, 0.659, -0.0308], ["Br", "1a", 0.2044, 1.065, 0.1995], ["Br", "1a", 0.4196, 0.4687, 0.3704], ["Br", "1a", 0.5665, 0.8924, 0.6156], ["Br", "1a", 0.7687, 0.3069, 0.7858]], "relaxed_in": "r²SCAN+rVV10", "starting_structure": "a calculated one from the Alexandria database"}, "values": {"refractive_index_at_long_wavelengths": 3.51, "electronic_permittivity": 13.7, "refractive_index_at_589_nm": 2.14, "refractive_index_at_589_nm_by_polarisation": {"at 4° from a": 0.9, "at 48° from b": 2.71, "at 47° from c": 2.81}, "birefringence_at_long_wavelengths": 2.53, "birefringence_at_589_nm": 1.911, "abbe_number": null, "onset_of_direct_absorption_at_1_per_μm_eV": 0.96, "onset_above_band_gap_eV": 0.11, "onset_of_direct_absorption_at_10_per_μm_eV": 0.96, "direct_absorption_at_589_nm_per_μm": 22, "efficiency_of_an_ideal_solar_cell_0.5_μm_thick_by_direct_absorption_percent": 26.1}, "ground_state": {"method": "r²SCAN+rVV10", "program": "dft", "energy_above_hull_meV_per_atom": 67, "magnetic_order": "antiferromagnetic"}, "notes_on_the_results": {"notes": ["Every transition is moved up by 0.70 eV, which makes the least direct gap 0.96 eV, as in HSE06. The band gap in HSE06 is 0.85 eV, and without phonons nothing is absorbed between the two.", "The transition across r²SCAN+rVV10's least direct gap is weak: its Kane energy 2|p|²/m is 0.29 eV, as a mean over polarisations. No transition at that point up to 3.0 eV higher has a mean Kane energy of 1 eV. But absorption is strong just above that gap, so the transition across the least direct gap doesn't describe the edge.", "Up to 8 eV, the mean ε₂, smoothed by 0.1 eV, has peaks of 32 at 1.0 eV, 4.8 at 2.7 eV and 4.4 at 6.2 eV.", "Light of 589 nm lies above the direct gap, so the index there is the real part of a complex one, which we haven't tested and which can change fast with the wavelength. The mean index rises by 0.2229 from 656 to 486 nm, for an Abbe number of 5.1, which doesn't count, since the crystal absorbs at or near those wavelengths.", "The mean indices, the absorption, its onsets and the efficiency are from n and k averaged over the three principal polarisations, whose permittivities are the eigenvalues of the complex tensor. The electronic permittivity is the mean of those eigenvalues in the static limit, and so needn't be the mean index squared. At 589 nm the three polarisations have indices of 0.91, 2.71 and 2.80, and coefficients 4πk/λ of 42, 11 and 13 per μm. Where the polarisations differ much, a real film or powder can be far from their mean, depending on its grains' size and orientation. Strong transitions at lower photon energies push at least one polarisation's ε₁ near or below zero there. Local fields and those transitions' lifetimes would move and weaken that resonance, so the values at this wavelength are only rough.", "Sunlight (AM1.5G) offers 52.4 mA/cm² above the band gap of 0.85 eV, of which a film 500 nm thick on a mirror, with no reflection at its front, absorbs 50.4 by direct transitions. With only the radiative loss of a perfect absorber with that gap, a film's efficiency would be 26.1%. That is as uncertain as the absorption near the edge.", "The shift exceeds the gap that it corrects, so the strength of the absorption near the edge is uncertain. Where that absorption is strong, the index is uncertain too, even at long wavelengths. In a magnet one shift for all transitions is crude, and those within an ion's own shell, which colour many such crystals, are missing. If p, d or f levels of Pt form a band edge, spin–orbit coupling mixes them, which can brighten a weak or forbidden transition, though not one that parity forbids.", "The remaining notes are on the crystal's structure and ground state.", "The crystal's relaxation moved far from the starting structure.", "In r²SCAN+rVV10, a gap as narrow as this crystal's is often half the real one, or less."]}, "run_times": {"this_property": ["HSE06 single point with band energies, 3 runs (16 atoms, 24 k-points, spin-polarised): from 2.1 min (bands at 7 k-points) to 2.5 min (bands at 8 k-points) on 16 vCPUs (Intel Xeon), summing to 7.0 min.", "PBEsol+U single point, 6 runs (16 atoms, 8 k-points, spin-polarised): 10 to 16 s each on 4 vCPUs (Intel Xeon), summing to 81 s.", "PBEsol+U search for the lowest filling of the orbitals (16 atoms, 8 k-points, spin-polarised, light settings): 27 s on 4 vCPUs (Intel Xeon).", "r²SCAN+rVV10 single point with independent-particle optics (16 atoms, 256 k-points, 174 bands, k·p interpolation between the k-points, spin-polarised): 2.8 min on 16 vCPUs (AMD EPYC).", "r²SCAN+rVV10 single point with independent-particle optics (16 atoms, 256 k-points, 1 k-point for the optics, 31 empty bands, spin-polarised): 3.5 min on 16 vCPUs (Intel Xeon).", "Together these used 3.7 vCPU-hours."]}}